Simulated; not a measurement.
{"formula": "LaNi2Al", "space_group": "P6_3/mmc", "property": "relaxed structure and formation energy", "method": {"name": "r²SCAN", "program": "dft", "known_error": "On alloys and other crystals with few anions or none in our tests, it missed measured formation enthalpies by 0.05 eV per atom and volumes by 1.5% on average. Its competing phases and elements may have used any of our builds. Put on one zero, their energies agreed within 0.13 meV per atom in nine of ten, but about one magnetic run in fifty ended in another state."}, "notes": ["A learned potential took the relaxation's first steps, and DFT finished it. No distortion of lower symmetry was looked for, except any that an order of spins or orbitals brings, so the crystal may be unstable against one.", "The hull is built from a list of measured and predicted phases of these elements, in the same method. Most of those were relaxed by a learned potential and then loosely by DFT, which in a few left the potential's cell as it was.", "In our tests the cohesive energies of 22 transition metals missed by 0.4 eV per atom on average, and a compound carries its elements' errors in proportion.", "The states at the Fermi level are averaged over about 0.1 eV.", "The formation energy is relative to double hcp La, ferromagnetic fcc Ni and fcc Al."], "structure": {"cell": {"a": 4.201, "c": 9.67}, "sites": [["La", "2c", "1/3", "2/3", 0.25], ["Ni", "4f", "1/3", "2/3", 0.5413], ["Al", "2a", 0, 0, 0]], "relaxed_in": "r²SCAN", "before_relaxation": {"source": "a calculated one from the Open Quantum Materials Database", "space_group": "P6_3/mmc", "cell": {"a": 4.217, "c": 9.574}, "sites": [["La", "2c", "1/3", "2/3", 0.25], ["Ni", "4f", "1/3", "2/3", 0.547], ["Al", "2a", 0, 0, 0]]}}, "values": {"formation_energy_eV_per_atom": -0.494, "energy_above_hull_meV_per_atom": 6, "cohesive_energy_eV_per_atom": 4.7, "band_gap_eV": 0.0, "states_at_fermi_level_per_eV_per_atom": 0.71, "unenhanced_sommerfeld_coefficient_mJ_per_K2_per_mol_of_atoms": 1.67, "density_g_per_cm3": 6.36, "volume_Å3_per_atom": 18.48, "magnetic_order": "none", "dimensions_of_bonding": 3, "is_polar": false, "nearest_neighbours_Å": {"Ni–Al": 2.46, "La–Ni": 2.82}, "neighbours": {"La": "8 Ni (2 at 2.82 and 6 at 3.16 Å) and 6 Al at 3.42 Å", "Ni": "3 Al at 2.46 Å, 3 Ni at 2.55 Å and 4 La (1 at 2.82 and 3 at 3.16 Å)", "Al": "6 Ni at 2.46 Å and 6 La at 3.42 Å [icosahedron]"}, "lowest_mixture_of_other_formulas": [{"formula": "La3Ni4Al2", "space_group": "C2/m", "share_of_atoms": 0.643, "formation_energy_eV_per_atom": -0.452, "structure_is_by_analogy": true}, {"formula": "LaNi4Al", "space_group": "Cmmm", "share_of_atoms": 0.214, "formation_energy_eV_per_atom": -0.419, "structure_is_from": "the Materials Project"}, {"formula": "NiAl", "space_group": "Pm-3m", "share_of_atoms": 0.143, "formation_energy_eV_per_atom": -0.676, "structure_is_from": "the Materials Project"}], "energy_above_that_mixture_meV_per_atom": -17}, "notes_on_the_results": {"notes": ["The crystal lies 6 meV per atom above another structure of this formula, one from Alexandria in space group R-3m. That structure has a formation energy of −0.500 eV per atom and 18.4 Å³ per atom, and is listed with 4 atoms in its primitive cell. On its own mesh of k-points, that structure's gap is zero in r²SCAN.", "No lower state came from starting with parallel or opposed spins."]}, "run_times": {"relaxation_and_ground_state": ["The learned potential PET-OMat, first guess at the structure, which DFT may not use (8 atoms): 10 s on 4 vCPUs (AMD EPYC).", "r²SCAN single point, 14 runs (8 atoms): from 9 s (400 k-points, light settings) to 24 s (324 k-points, spin-polarised, light settings) on 4 vCPUs (AMD EPYC), summing to 3.8 min.", "r²SCAN single point, 4 runs (16 atoms, 200 k-points, spin-polarised, light settings): 12 to 18 s each on 16 vCPUs (AMD EPYC), summing to 59 s.", "r²SCAN relaxation (8 atoms, 324 k-points, 6 steps): 18 s on 4 vCPUs (AMD EPYC).", "r²SCAN single point with band energies (8 atoms, 400 k-points, bands at 138 k-points): 24 s on 4 vCPUs (AMD EPYC).", "Together these used 34 vCPU-minutes."]}}